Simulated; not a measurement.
{"material": "amorphous SiO₂/largely crystalline HfO₂ with an oxide layer of Tl, at 10.9×10¹⁴ cations/cm²", "family": "thinner and thicker dipole layers between amorphous silica and largely crystalline hafnia", "design": {"dopant": "Tl", "codopant": null, "share": 50, "cations": 12}, "added_cations_1e14_per_cm2": {"Tl": 10.88}, "method": "Learned potentials made this structure. NEP89 quenched the two films, and PET-MAD relaxed them, and then, with every mass set to 25 u, melted the middle of the stack at 5000 K, held it at 3200 K for 4.5 ps, cooled it to 1400 K in 9 ps and then to 100 K, and relaxed it. r²SCAN at 500 eV (PAW, Γ point, dipole correction) then relaxed it for up to 12 steps, towards 0.12 eV/Å. Atoms tagged 0 stayed where the potentials put them, and those tagged 2 moved as one body. The undoped stacks' and crystalline oxides' values were calculated beforehand in the DFT code, with the same PAW files. A threshold shift is the vacuum step of a blank, which is the same stack with a layer of HfO₂, less this stack's. The blank's layer has as many cations as this one. What HSE06 adds to the blank is taken from a blank with eight. No cell was tested for whether bonds still join the silica to the hafnia.", "check_against_measurements": "At this dose the method failed its check. With La, Al and Y, mean shifts from the blank were 0.37 V off, where predicting no shift gives 0.29, though the three came out in the measured order. From the stack with no layer, which wasn't the check's zero, they were 0.20 V off. The measured values were interpolated or scaled from other doses, and the other elements and quantities are unchecked at this one. No measured shift was compared for Tl.", "limits": "There is no silicon channel, gate metal or fixed charge, and the layer was put at the interface by hand. The potentials have no explicit long-range electrostatics. PET-MAD's energies favour large dipoles more than r²SCAN's do, so it probably exaggerates differences between layers. The slab's free faces can set its gap. The melt's height is fixed by an assumed volume for each oxide, which the added thickness mostly repeats.", "note": "This is one small glass. Its step scatters from glass to glass by 0.6 to 1.2 V, depending on the layer, so only the mean of many is a prediction. A state's shares are as the DFT code divides it among the atoms, and another division would give other shares.", "zero_of_the_shifts": "The blank only adds HfO₂ to HfO₂, which should shift nothing, yet its vacuum step lies 0.41 ± 0.05 V from that of the stack with no layer, for an unknown cause. So the zero of these shifts is unsure by about that much, and those from the blank were mostly more negative than the measured ones.", "threshold_shift_of_all_cells_V": {"mean": -1.462, "standard_error": 0.076, "cells": 119, "mean_from_the_stack_with_no_layer": -1.042}, "r2SCAN": {"vacuum_step_hafnia_less_silica_eV": -0.118, "slab_gap_eV": 2.663, "highest_filled_state_shares": {"Si": 0.01, "O": 0.6, "Hf": 0.02, "Tl": 0.37}, "lowest_empty_state_shares": {"Si": 0.01, "O": 0.26, "Hf": 0.05, "Tl": 0.69}, "threshold_shift_V": -1.398, "largest_force_left_eV_per_angstrom": 0.12, "dopants": {"Tl": {"effective_coordination_number": 2.7, "oxygen_bond_angstrom": 2.529, "share_of_its_oxygens_on_Si": 0.42, "share_of_its_oxygens_on_Hf": 0.58}}, "Si_O_Si_bridges": 45, "oxygens_on_one_Si": 6, "O_O_bonds": 0}, "structure_from_the_learned_potentials": {"cell_angstrom": [10.5, 10.5, 31.0], "elements": "Si Si O O O Si O Si Si O O Si O O Si O O O O O O Si O O Si Si Si Si O O O Si O O O O Si O Si O O O O O Si O O O Si O O Si O Si O O Si O O O Si O Si O O O O O Si O Si O Hf O Hf O O O O O O O O O Hf Hf Hf Hf O O O O O O O Hf Hf Hf O O O O O Hf Hf O O O O Hf O Hf O O O Hf O Hf Hf O Hf O O Hf O O O O Hf Hf Hf O Hf O O O O O Hf O Hf O O O Tl Tl Tl Tl Tl O Tl O O O Tl Tl Tl Tl O Tl Tl O", "tags": "110100111011100001001011010000100110001000000011011111000101111100111011111111111121212121222112112221222221222212122122121212212121112121111222111111111111111111", "positions_angstrom": [[2.875, 6.103, 14.126], [5.746, 7.566, 9.76], [6.332, 1.3, 5.461], [3.825, 4.402, 10.988], [5.314, 8.679, 8.668], [4.929, 1.329, 6.315], [6.164, 1.522, 16.095], [1.853, 7.154, 11.554], [4.333, 0.962, 12.821], [9.841, 3.925, 7.188], [0.416, 6.648, 12.084], [7.075, 1.316, 12.044], [1.73, 2.957, 11.649], [1.359, 10.039, 5.707], [8.41, 9.022, 7.655], [3.289, 8.158, 5.888], [5.456, 6.79, 6.684], [1.849, 8.685, 10.964], [3.045, 9.826, 7.9], [9.927, 9.384, 7.226], [4.571, 6.679, 10.345], [8.284, 3.799, 7.65], [1.168, 0.691, 10.557], [5.548, 0.885, 11.736], [10.483, 0.13, 6.353], [9.3, 6.558, 12.198], [7.74, 1.018, 6.235], [6.879, 6.454, 7.379], [4.402, 2.863, 6.395], [0.426, 1.409, 7.223], [9.707, 2.642, 11.221], [3.821, 6.833, 6.667], [3.861, 0.31, 5.624], [7.233, 9.711, 15.164], [8.78, 5.181, 11.421], [8.003, 7.577, 7.05], [0.567, 2.962, 7.614], [3.082, 6.84, 8.145], [0.69, 2.256, 10.674], [7.867, 2.301, 7.222], [8.279, 9.181, 9.247], [9.19, 0.723, 5.482], [6.716, 6.516, 8.998], [3.444, 5.372, 6.04], [4.472, 10.071, 8.674], [1.948, 3.514, 7.04], [7.275, 2.821, 11.443], [3.795, 10.389, 10.109], [2.856, 9.693, 6.27], [1.635, 6.392, 15.088], [2.087, 6.089, 10.316], [3.556, 5.536, 9.736], [6.439, 8.402, 10.963], [8.502, 3.687, 10.81], [8.104, 3.951, 9.241], [0.556, 2.949, 9.232], [3.469, 4.04, 6.99], [4.328, 6.056, 14.816], [7.447, 10.14, 7.017], [8.845, 6.543, 13.721], [6.452, 0.559, 14.824], [2.978, 0.146, 12.444], [3.067, 3.674, 12.203], [2.567, 4.632, 13.4], [3.98, 4.497, 8.495], [5.157, 0.792, 7.848], [2.905, 7.101, 12.779], [4.928, 0.325, 14.179], [2.422, 10.21, 10.982], [7.414, 4.981, 6.954], [7.919, 9.08, 10.818], [8.888, 7.996, 11.501], [7.617, 6.565, 21.334], [9.347, 5.401, 21.791], [7.614, 1.263, 21.407], [5.673, 4.188, 17.939], [0.419, 5.187, 19.849], [5.943, 9.327, 18.06], [4.096, 2.931, 19.904], [0.747, 7.939, 19.916], [5.644, 5.466, 21.025], [7.787, 5.137, 19.808], [2.381, 9.628, 25.53], [5.904, 7.908, 21.858], [2.378, 2.944, 24.005], [2.197, 3.937, 19.931], [5.878, 8.193, 24.011], [9.4, 9.203, 20.014], [4.129, 6.79, 23.525], [5.92, 2.709, 21.799], [9.38, 9.624, 25.535], [7.628, 9.312, 23.718], [2.378, 1.568, 25.477], [9.392, 7.898, 21.782], [7.292, 1.397, 13.647], [4.131, 0.279, 25.102], [2.402, 9.283, 20.363], [9.359, 3.975, 20.361], [2.379, 6.818, 25.48], [0.629, 9.311, 23.715], [0.632, 6.79, 23.524], [7.647, 10.43, 19.85], [0.629, 4.061, 23.712], [5.879, 2.945, 24.005], [7.63, 0.277, 25.103], [2.376, 4.376, 25.532], [7.627, 6.792, 23.524], [0.798, 10.452, 19.771], [4.128, 1.54, 23.521], [7.629, 5.528, 25.104], [0.631, 1.54, 23.519], [9.379, 2.944, 24.005], [9.383, 2.672, 21.901], [5.88, 4.373, 25.534], [2.391, 0.182, 21.778], [4.128, 5.528, 25.106], [7.63, 1.54, 23.52], [5.883, 9.264, 20.032], [0.63, 5.527, 25.103], [9.379, 6.815, 25.478], [0.652, 1.31, 21.391], [4.129, 4.062, 23.717], [2.358, 7.939, 21.928], [9.379, 8.194, 24.009], [9.448, 9.249, 18.014], [4.132, 9.314, 23.714], [9.379, 1.564, 25.474], [2.533, 5.482, 21.21], [2.38, 8.194, 24.008], [4.129, 1.445, 21.36], [0.63, 0.279, 25.101], [4.054, 7.973, 19.922], [4.14, 6.706, 21.459], [2.565, 4.66, 18.164], [5.878, 9.622, 25.539], [5.828, 0.206, 21.544], [9.38, 4.374, 25.532], [2.33, 2.703, 21.819], [6.043, 3.859, 19.832], [0.531, 2.667, 19.828], [0.596, 6.572, 21.387], [5.88, 1.562, 25.472], [7.63, 4.062, 23.715], [5.876, 6.813, 25.48], [7.561, 7.852, 17.096], [4.363, 6.463, 17.357], [9.452, 8.98, 14.483], [6.972, 3.94, 15.981], [3.598, 3.209, 16.588], [3.994, 0.024, 19.798], [6.02, 6.097, 13.096], [7.991, 0.076, 11.443], [9.439, 0.175, 21.538], [3.977, 2.541, 12.94], [4.18, 10.347, 17.047], [0.703, 6.468, 17.543], [0.697, 6.849, 8.228], [8.011, 0.988, 17.629], [7.626, 7.922, 19.884], [0.594, 0.392, 17.346], [10.465, 4.724, 14.626], [7.72, 2.616, 19.846]]}, "structure_after_r2SCAN": {"cell_angstrom": [10.5, 10.5, 31.0], "elements": "Si Si O O O Si O Si Si O O Si O O Si O O O O O O Si O O Si Si Si Si O O O Si O O O O Si O Si O O O O O Si O O O Si O O Si O Si O O Si O O O Si O Si O O O O O Si O Si O Hf O Hf O O O O O O O O O Hf Hf Hf Hf O O O O O O O Hf Hf Hf O O O O O Hf Hf O O O O Hf O Hf O O O Hf O Hf Hf O Hf O O Hf O O O O Hf Hf Hf O Hf O O O O O Hf O Hf O O O Tl Tl Tl Tl Tl O Tl O O O Tl Tl Tl Tl O Tl Tl O", "tags": "110100111011100001001011010000100110001000000011011111000101111100111011111111111121212121222112112221222221222212122122121212212121112121111222111111111111111111", "positions_angstrom": [[2.793, 6.072, 14.167], [5.736, 7.556, 9.761], [6.332, 1.3, 5.461], [3.826, 4.356, 11.022], [5.314, 8.679, 8.668], [4.929, 1.329, 6.315], [5.967, 1.71, 16.011], [1.839, 7.128, 11.572], [4.311, 0.928, 12.831], [9.841, 3.925, 7.188], [0.389, 6.621, 12.048], [7.045, 1.29, 12.052], [1.721, 2.938, 11.645], [1.359, 10.039, 5.707], [8.41, 9.022, 7.655], [3.289, 8.158, 5.888], [5.456, 6.79, 6.684], [1.853, 8.654, 10.954], [3.045, 9.826, 7.9], [9.927, 9.384, 7.226], [4.58, 6.646, 10.348], [8.284, 3.799, 7.65], [1.158, 0.67, 10.545], [5.52, 0.852, 11.737], [10.483, 0.13, 6.353], [9.283, 6.522, 12.217], [7.74, 1.018, 6.235], [6.879, 6.454, 7.379], [4.402, 2.863, 6.395], [0.426, 1.409, 7.223], [9.69, 2.601, 11.201], [3.821, 6.833, 6.667], [3.861, 0.31, 5.624], [7.182, 9.859, 15.31], [8.753, 5.139, 11.45], [8.003, 7.577, 7.05], [0.567, 2.962, 7.614], [3.082, 6.84, 8.145], [0.682, 2.238, 10.671], [7.867, 2.301, 7.222], [8.279, 9.181, 9.247], [9.19, 0.723, 5.482], [6.716, 6.516, 8.998], [3.444, 5.372, 6.04], [4.472, 10.071, 8.674], [1.948, 3.514, 7.04], [7.254, 2.773, 11.407], [3.779, 10.381, 10.1], [2.856, 9.693, 6.27], [1.54, 6.384, 15.102], [2.106, 6.061, 10.334], [3.573, 5.476, 9.792], [6.419, 8.404, 10.956], [8.484, 3.655, 10.816], [8.104, 3.951, 9.241], [0.556, 2.949, 9.232], [3.469, 4.04, 6.99], [4.232, 6.076, 14.888], [7.447, 10.14, 7.017], [8.834, 6.52, 13.74], [6.376, 0.66, 14.863], [2.958, 0.115, 12.438], [3.045, 3.64, 12.243], [2.535, 4.607, 13.424], [3.98, 4.497, 8.495], [5.157, 0.792, 7.848], [2.862, 7.075, 12.814], [4.904, 0.272, 14.175], [2.411, 10.188, 10.976], [7.414, 4.981, 6.954], [7.91, 9.058, 10.822], [8.853, 7.95, 11.497], [7.513, 7.399, 21.546], [9.272, 6.257, 21.974], [7.55, 2.112, 21.621], [5.632, 4.791, 18.117], [0.348, 6.054, 20.021], [5.999, 10.196, 18.263], [4.003, 3.764, 20.126], [0.675, 8.787, 20.122], [5.534, 6.318, 21.199], [7.682, 5.972, 20.021], [2.3, 10.484, 25.732], [5.807, 8.765, 22.055], [2.298, 3.799, 24.207], [2.098, 4.797, 20.21], [5.797, 9.048, 24.213], [9.325, 10.043, 20.264], [4.048, 7.645, 23.727], [5.848, 3.568, 21.985], [9.299, 10.48, 25.737], [7.547, 10.167, 23.92], [2.297, 2.423, 25.679], [9.31, 8.749, 21.988], [7.248, 1.406, 13.647], [4.05, 1.134, 25.304], [2.323, 10.138, 20.538], [9.282, 4.827, 20.556], [2.298, 7.674, 25.682], [0.548, 10.167, 23.917], [0.551, 7.646, 23.726], [7.579, 11.247, 20.118], [0.548, 4.917, 23.914], [5.798, 3.8, 24.207], [7.549, 1.133, 25.305], [2.296, 5.232, 25.734], [7.546, 7.647, 23.726], [0.698, 11.298, 19.962], [4.047, 2.396, 23.723], [7.548, 6.383, 25.306], [0.55, 2.395, 23.721], [9.298, 3.799, 24.207], [9.307, 3.53, 22.104], [5.799, 5.228, 25.736], [2.314, 1.041, 21.955], [4.048, 6.383, 25.308], [7.549, 2.395, 23.722], [5.789, 10.118, 20.243], [0.549, 6.383, 25.305], [9.299, 7.67, 25.68], [0.566, 2.158, 21.592], [4.048, 4.918, 23.919], [2.29, 8.821, 22.119], [9.298, 9.049, 24.211], [9.31, 10.004, 18.253], [4.051, 10.17, 23.916], [9.298, 2.419, 25.676], [2.438, 6.355, 21.44], [2.299, 9.05, 24.21], [4.05, 2.269, 21.567], [0.549, 1.134, 25.303], [3.972, 8.807, 20.08], [4.057, 7.575, 21.653], [2.573, 5.421, 18.397], [5.798, 10.477, 25.741], [5.742, 1.062, 21.756], [9.299, 5.23, 25.734], [2.245, 3.569, 22.025], [6.0, 4.673, 20.062], [0.456, 3.529, 20.049], [0.514, 7.433, 21.582], [5.799, 2.418, 25.674], [7.549, 4.918, 23.917], [5.795, 7.669, 25.682], [7.549, 8.415, 17.488], [4.4, 6.922, 17.298], [9.345, 9.033, 14.59], [6.642, 4.151, 15.977], [3.61, 3.451, 17.513], [3.936, 0.871, 19.98], [5.961, 6.332, 13.22], [7.97, 0.045, 11.466], [9.375, 1.027, 21.771], [3.953, 2.504, 12.962], [4.076, 10.645, 17.086], [0.99, 7.247, 17.686], [0.713, 6.867, 8.299], [7.766, 1.523, 17.764], [7.54, 8.743, 20.11], [0.45, 1.019, 17.462], [10.31, 4.826, 14.947], [7.666, 3.446, 20.054]]}, "run_times": ["melt and quench of 2 cells with the learned potential PET-MAD, 64 runs (162 atoms): 2,665 to 5,609 s each on 4 vCPUs (AMD EPYC, Intel Xeon).", "r²SCAN relaxation, 119 runs (162 atoms): 107 to 829 s each on 16 vCPUs (AMD EPYC, Intel Xeon).", "HSE06 single point, 4 runs (162 atoms): 426 to 900 s each on 16 vCPUs (AMD EPYC, Intel Xeon)."]}